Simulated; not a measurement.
{"formula": "Rb4CaMn3F12", "space_group": "Im-3m", "property": "magnetic ground state among collinear orders", "method": {"name": "r²SCAN+U (U = 1.7 eV on Mn)", "program": "dft", "known_error": "On oxides and halides with a U in our tests, it told rightly whether a magnet has a net moment or is an antiferromagnet in 158 of 184, missed measured ordered moments by 0.3 μB on average, and gave an order to 10 of 11 that really have none. Its competing phases and elements may have used any of our builds. Put on one zero, their energies agreed within 0.13 meV per atom in nine of ten, but about one magnetic run in fifty ended in another state."}, "notes": ["The moments are spins alone, and a site's is that within a sphere whose radius is about 0.4 of its atom's shortest bond.", "In our tests on five chlorides and bromides, the gap in r²SCAN with a U was up to 1.5 eV too narrow. We have tested no fluoride, whose gap may be several eV too narrow."], "caution": "Some of these results are doubtful; see the notes after them.", "values": {"magnetic_order": "antiferromagnetic", "kind_of_order_is_decided_in_this_method": true, "net_moment_μB_per_formula_unit": 0.0, "site_moments_μB": {"Mn": [4.23, -4.23]}, "list_of_orders": [{"order": "the ground state's order (spins opposed in all of the Mn–Mn pairs at 4.29 Å)", "energy_meV_per_magnetic_atom": -18.1}, {"order": "spins opposed in 2/3 of the Mn–Mn pairs at 4.29 Å", "energy_meV_per_magnetic_atom": -12.2}, {"order": "spins opposed in 1/3 of the Mn–Mn pairs at 4.29 Å", "energy_meV_per_magnetic_atom": -6.2}, {"order": "parallel spins", "energy_meV_per_magnetic_atom": 0}]}, "structure": {"cell": {"a": 8.587}, "sites": [["Rb", "8c", 0.25, 0.25, 0.25], ["Ca", "2a", 0, 0, 0], ["Mn", "6b", 0, 0.5, 0.5], ["F", "12d", 0.25, 0, 0.5], ["F", "12e", 0.2574, 0, 0]], "relaxed_in": "r²SCAN+U (U = 1.7 eV on Mn)", "starting_structure": "a calculated one from the Alexandria database"}, "ground_state": {"method": "r²SCAN+U", "program": "dft", "energy_above_hull_meV_per_atom": 2}, "notes_on_the_results": {"notes": ["By their coarse meshes of k-points, the list's energies can be several meV off.", "Spins are opposed in all of the Mn–Mn pairs at 4.29 Å and in none at 6.07 Å. The spins form alternating (111) layers, 2.5 Å apart. The pairs that F bridges at over 140° are Mn–F–Mn at 4.29 Å (180°), all opposed.", "This is the lowest state found from four collinear starts. The list's distances and energies, per Mn, are from rougher runs with fewer k-points, on the structure relaxed from parallel spins. With the full k-points, and relaxed only where that promised a gain, this state lies 18.0 meV per Mn below parallel spins. Relaxing this order promised next to no gain, so its structure is the one to which the parallel start relaxed."]}}